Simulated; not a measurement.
{"formula": "YTiSi", "space_group": "P4/nmm", "property": "orbital make-up of the electronic states", "method": {"name": "r²SCAN, with Löwdin's projections of the states", "program": "our DFT code", "known_error": "In our tests on 61 crystals, our DFT code and VASP agreed within 0.05 eV on a centre and 1 point on a share nine times in ten, but another choice of orbitals often changes a share by 10 to 60% of itself, and typically moves a centre by 0.1 eV, or by 0.3 for an early metal's d and 0.7 for a metal's p."}, "notes": ["Our DFT code projects the states on free atoms' orbitals, made orthogonal by Löwdin's method, and our own script averages over energy, so counts and shares are approximate.", "A shell's centre is the mean energy of the middle 80% of its filled states, over all its element's atoms, and its marks are the means around their 10% and 90% points. Its count includes its share of the bonds, so a formally empty shell has one too.", "Energies are from the Fermi level, and states are counted down to −17 eV. A shell may have gaps between its marks, so its centre is a mean and needn't be a level. Weight in a distant band can pull a mark far out, and the centre too.", "Densities of states are of both spins, and are converged to about 5%, except beside narrow peaks and in dips. Those at the Fermi level are averaged over about 0.1 eV, so beside a steep edge they take in its tail.", "The rest of the states lies in shells that aren't named, such as most elements' outer s, or in no orbital, as between the atoms. Most metals' empty p shells aren't projected on, so their neighbours' counts and shares take in part of that weight.", "The d shell of Y is wide enough to take in part of the neighbours' states, so its weight in the filled states and at the Fermi level can be too high.", "The remaining notes are on the crystal's structure and ground state.", "r²SCAN can give a metal moments that are too large, or that the real one lacks, and can choose the wrong order."], "values": {"filled_shells": {"Y 4d": {"electrons_per_atom": 2.1, "centre_eV": -1.74, "lower_mark_eV": -5.8, "upper_mark_eV": -0.3}, "Ti 3d": {"electrons_per_atom": 2.9, "centre_eV": -1.34, "lower_mark_eV": -3.7, "upper_mark_eV": -0.4}, "Si 3p": {"electrons_per_atom": 3.3, "centre_eV": -2.32, "lower_mark_eV": -3.8, "upper_mark_eV": -1.0}}, "states_at_the_fermi_level_per_eV_per_atom": 0.4, "mean_states_per_eV_per_atom_in_ranges_from_the_fermi_level": {"−1.5 to 0 eV": 0.78, "−0.3 to 0 eV": 0.49, "0 to 0.3 eV": 0.49, "0 to 1.5 eV": 0.68}, "shares_at_the_fermi_level_percent": {"Y 4d": 44, "Ti 3d": 40, "Si 3p": 8, "the rest": 7}, "states_at_the_fermi_level_per_eV_per_atom_of_its_element": {"Y 4d": 0.53, "Ti 3d": 0.49, "Si 3p": 0.099}}, "structure": {"origin_choice": 2, "cell": {"a": 4.021, "c": 7.678}, "sites": [["Y", "2c", 0.25, 0.25, 0.3485], ["Ti", "2a", 0.75, 0.25, 0], ["Si", "2c", 0.25, 0.25, 0.7645]], "relaxed_in": "r²SCAN", "starting_structure": "a calculated one from the Materials Project"}, "ground_state": {"method": "r²SCAN", "program": "our DFT code", "energy_above_hull_meV_per_atom": 0, "magnetic_order": "ferromagnetic"}, "notes_on_the_results": {"notes": ["Within 1.5 eV of the Fermi level the density of states, per eV and atom and averaged over about 0.1 eV, is highest (1.88) at −0.60 eV. It stays above half of that from −0.83 to −0.38 eV. Within 1.5 eV of the Fermi level it is lowest (0.30) at −1.15 eV."]}, "run_times": {"this_property": ["Our DFT code, r²SCAN single point with density of states (6 atoms, 405 k-points, 2,304-point k-mesh for the density of states, spin-polarised): 21 s on 16 vCPUs (AMD EPYC)."]}}